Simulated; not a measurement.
{"formula": "Tl2Cu3FeTe4", "space_group": "C222", "property": "effective masses", "method": {"name": "r²SCAN+rVV10 without spin–orbit coupling or phonons, as the bare bands' conductivity masses, averaged over each edge's carriers at 300 K", "program": "The DFT code and BoltzTraP2 26.3.1", "known_error": "We have no test on magnets, whose masses depend strongly on the functional."}, "notes": ["A carrier's mass is the harmonic mean over directions.", "The distance to the next band is the least at one k-point, among the states within 0.1 eV of the edge.", "The moments are held in their order, which a real crystal may have lost at 300 K. Another order, even of nearly the same energy, can halve or double a heavy mass.", "The remaining notes are on the crystal's structure and ground state.", "r²SCAN+rVV10 can choose the wrong magnetic order, or give one to a crystal that really has none.", "r²SCAN puts the magnetic metals Cr, Fe and Co too low in energy beside many of their compounds, so this crystal's energy above the hull may be too high."], "caution": "Some of these results are doubtful; see the notes after them.", "structure": {"cell": {"a": 5.769, "b": 14.862, "c": 5.813}, "sites": [["Tl", "4k", 0.25, 0.25, 0.2536], ["Cu", "2a", 0, 0, 0], ["Cu", "2b", 0, 0.5, 0], ["Cu", "2c", 0.5, 0, 0.5], ["Fe", "2d", 0, 0, 0.5], ["Te", "8l", 0.2477, 0.1099, 0.7485]], "relaxed_in": "r²SCAN+rVV10", "starting_structure": "a calculated one from the Materials Project"}, "values": {"electron_mass_mₑ": 0.57, "electron_masses_by_direction_mₑ": {"along b": 0.43, "along c": 0.54, "along a": 0.92}, "electron_density_of_states_mass_mₑ": 0.54, "effective_density_of_conduction_states_at_300_K_per_cm3": 9.9e+18, "distance_to_the_next_conduction_band_of_its_spin_eV": 0.35, "hole_mass_mₑ": 0.81, "hole_masses_by_direction_mₑ": {"along a": 0.61, "along c": 0.85, "along b": 1.1}, "hole_density_of_states_mass_mₑ": 2.6, "effective_density_of_valence_states_at_300_K_per_cm3": 1.1e+20, "distance_to_the_next_valence_band_of_its_spin_eV": 0.04}, "ground_state": {"method": "r²SCAN+rVV10", "program": "dft", "energy_above_hull_meV_per_atom": 2, "magnetic_order": "antiferromagnetic"}, "notes_on_the_results": {"notes": ["Spin–orbit coupling, which is left out, takes much of r²SCAN+rVV10's gap, so the real masses may be far from these, and even several times lighter.", "The gap of these bands, 0.10 eV, is well under HSE06's, 0.59, but HSE06 can overstate the gaps of such compounds, so either may be the nearer.", "The real crystal may be a metal, without these band edges.", "The magnetic cell is twice as large as the crystal's primitive cell. That folds the bands, so the next band can be the same one, brought from another wavevector.", "The remaining notes are on the crystal's structure and ground state.", "Learned potentials relaxed some other structures of this formula and put them higher, and DFT didn't calculate them, so one may still be lower.", "Calculated moments can open a gap as narrow as this crystal's in one that is really a metal, as r²SCAN's do in TaSe₂, though a real gap may also be wider."]}, "run_times": {"this_property": ["r²SCAN+rVV10 single point with band energies, 7 runs (20 atoms, 80 k-points, spin-polarised): from 19 s (bands at 1 k-point) to 8.4 min (bands at 258 k-points) on 16 vCPUs, summing to 31 min.", "BoltzTraP2, band interpolation and Boltzmann transport (20 atoms, 10 bands, 706 irreducible k-points): 15 s on 4 vCPUs (Intel Xeon).", "Together these used 8.2 vCPU-hours."]}}